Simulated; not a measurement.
{"formula": "LiTi3N4", "space_group": "Cmmm", "property": "plasma frequency and Fermi velocity", "method": {"name": "r²SCAN", "program": "The DFT code and BoltzTraP2 26.3.1", "known_error": "In our tests on 28 metals, its plasma frequencies missed the measured ones by 13% in the median and were mostly too high, most of all in the magnets Fe and FeSn, at 1.7 and 2.6 times the measured."}, "notes": ["BoltzTraP2 interpolated the bands from 432 irreducible k-points. The sums over the Fermi surface are at 300 K, without spin–orbit coupling. The plasma frequency is Drude's, unscreened. All electrons are taken to have one mean free path λ, which isn't calculated. Correlations that make electrons heavier are left out."], "values": {"plasma_frequency_eV": 4.73, "rms_fermi_velocity_1e5_m_per_s": 6.72, "resistivity_times_mean_free_path_1e-16_ohm_m2": 14.9, "lowest_plasma_frequency_eV": 4.44, "highest_plasma_frequency_eV": 4.88, "resistivity_times_mean_free_path_along_best_axis_1e-16_ohm_m2": 14.2, "resistivity_times_mean_free_path_along_worst_axis_1e-16_ohm_m2": 16.2}, "structure": {"cell": {"a": 5.987, "b": 8.313, "c": 2.979}, "sites": [["Li", "2a", 0, 0, 0], ["Ti", "2b", 0.5, 0, 0], ["Ti", "4f", 0.25, 0.25, 0.5], ["N", "4h", 0.2647, 0, 0.5], ["N", "4i", 0, 0.2528, 0]], "relaxed_in": "r²SCAN", "starting_structure": "a calculated one from the Alexandria database"}, "ground_state": {"method": "r²SCAN", "program": "dft", "energy_above_hull_meV_per_atom": 17, "magnetic_order": "none"}, "notes_on_the_results": {"notes": ["The plasma frequency is 4.88 eV along c, 4.86 along a and 4.44 along b, with a root mean square of 4.73. On their own k-mesh, these sums have 0.18 states per eV and atom at the Fermi level.", "The resistivity times λ is 14.2 × 10⁻¹⁶ Ω m² along c, 14.4 along a and 16.2 along b, with a harmonic mean of 14.9.", "The remaining notes are on the crystal's structure and ground state.", "The crystal lies 17 meV per atom above another structure of this formula, one from our own calculations in space group C2/m."]}, "run_times": {"this_property": ["r²SCAN single point with band energies (8 atoms, 600 k-points, bands at 176 k-points): 17 s on 4 vCPUs (Intel Xeon).", "r²SCAN single point with band energies, 2 runs (8 atoms, 600 k-points): 9 s (bands at 432 k-points) and 9 s (bands at 320 k-points) on 16 vCPUs (Intel Xeon).", "BoltzTraP2, band interpolation and Boltzmann transport, 2 runs (8 atoms, 2 bands): 6 s (432 irreducible k-points) and 7 s (176 irreducible k-points) on 4 vCPUs (Intel Xeon).", "Together these used 6.8 vCPU-minutes."]}}